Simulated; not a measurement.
{"formula": "Zr2Pd2GaSb", "space_group": "I-42d", "property": "orbital make-up of the electronic states", "method": {"name": "r²SCAN, with Löwdin's projections of the states", "program": "our DFT code", "known_error": "In our tests on 61 crystals, our DFT code and VASP agreed within 0.05 eV on a centre and 1 point on a share nine times in ten, but another choice of orbitals often changes a share by 10 to 60% of itself, and typically moves a centre by 0.1 eV, or by 0.3 for an early metal's d and 0.7 for a metal's p."}, "notes": ["Our DFT code projects the states on free atoms' orbitals, made orthogonal by Löwdin's method, and our own script averages over energy, so counts and shares are approximate.", "A shell's centre is the mean energy of the middle 80% of its filled states, over all its element's atoms, and its marks are the means around their 10% and 90% points. Its count includes its share of the bonds, so a formally empty shell has one too.", "Energies are from the valence-band top, and states are counted down to −12 eV, or −17 for Zr 4d, Ga 4s, Ga 4p, Sb 5s and Sb 5p. A shell may have gaps between its marks, so its centre is a mean and needn't be a level. Weight in a distant band can pull a mark far out, and the centre too.", "The shares of the highest filled and the lowest empty state are means over any states that are degenerate with them. Those within 0.3 eV can differ, since a flatter band nearby can outweigh that state.", "The rest of the states lies in shells that aren't named, such as most elements' outer s, or in no orbital, as between the atoms. Most metals' empty p shells aren't projected on, so their neighbours' counts and shares take in part of that weight.", "These states are calculated without spin–orbit coupling, which would split Sb 5p.", "The remaining notes are on the crystal's structure and ground state.", "In an intermetallic compound, boride, carbide or silicide of a transition metal, the gap in r²SCAN can be too wide as well as too narrow."], "values": {"filled_shells": {"Zr 4d": {"electrons_per_atom": 2.9, "centre_eV": -2.08, "lower_mark_eV": -5.4, "upper_mark_eV": -0.3}, "Pd 4d": {"electrons_per_atom": 9.1, "centre_eV": -3.93, "lower_mark_eV": -5.1, "upper_mark_eV": -2.7}, "Ga 4s": {"electrons_per_atom": 1.2, "centre_eV": -6.08, "lower_mark_eV": -7.2, "upper_mark_eV": -2.4}, "Ga 4p": {"electrons_per_atom": 2.5, "centre_eV": -1.78, "lower_mark_eV": -4.5, "upper_mark_eV": -0.3}, "Sb 5s": {"electrons_per_atom": 1.5, "centre_eV": -10.05, "lower_mark_eV": -10.6, "upper_mark_eV": -5.2}, "Sb 5p": {"electrons_per_atom": 3.7, "centre_eV": -3.33, "lower_mark_eV": -5.3, "upper_mark_eV": -0.9}}, "shares_within_0.3_eV_of_the_valence_band_top_percent": {"Zr 4d": 65, "Ga 4p": 23, "Pd 4d": 3, "Sb 5p": 2, "the rest": 6}, "shares_within_0.3_eV_of_the_conduction_band_bottom_percent": {"Zr 4d": 56, "Pd 4d": 19, "Ga 4p": 14, "Sb 5p": 6, "the rest": 4}, "shares_of_the_highest_filled_state_percent": {"Zr 4d": 88, "Ga 4p": 4, "Sb 5p": 1, "Pd 4d": 1, "the rest": 6}, "shares_of_the_lowest_empty_state_percent": {"Zr 4d": 53, "Pd 4d": 21, "Ga 4p": 16, "Sb 5p": 6, "the rest": 4}}, "structure": {"cell": {"a": 6.266, "c": 12.507}, "sites": [["Zr", "8c", 0, 0, 0.2441], ["Pd", "8d", 0.246, 0.25, 0.125], ["Ga", "4a", 0, 0, 0], ["Sb", "4b", 0, 0, 0.5]], "relaxed_in": "r²SCAN", "starting_structure": "a calculated one from the Open Quantum Materials Database"}, "ground_state": {"method": "r²SCAN", "program": "our DFT code", "energy_above_hull_meV_per_atom": 0, "magnetic_order": "none"}, "run_times": {"this_property": ["Our DFT code, r²SCAN single point with density of states (12 atoms, 5×5×5 k-mesh, 10×10×10 k-mesh for the density of states): 33 s on 16 vCPUs (AMD EPYC)."]}}